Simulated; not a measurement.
{"formula": "SrIn5", "space_group": "P6/mmm", "property": "orbital make-up of the electronic states", "method": {"name": "r²SCAN, with Löwdin's projections of the states", "program": "our DFT code", "known_error": "In our tests on 61 crystals, our DFT code and VASP agreed within 0.05 eV on a centre and 1 point on a share nine times in ten, but another choice of orbitals often changes a share by 10 to 60% of itself, and typically moves a centre by 0.1 eV, or by 0.3 for an early metal's d and 0.7 for a metal's p."}, "notes": ["Our DFT code projects the states on free atoms' orbitals, made orthogonal by Löwdin's method, and our own script averages over energy, so counts and shares are approximate.", "A shell's centre is the mean energy of the middle 80% of its filled states, over all its element's atoms, and its marks are the means around their 10% and 90% points. Its count includes its share of the bonds, so a formally empty shell has one too.", "Energies are from the Fermi level, and states are counted down to −17 eV. A shell may have gaps between its marks, so its centre is a mean and needn't be a level. Weight in a distant band can pull a mark far out, and the centre too.", "Densities of states are of both spins, and are converged to about 5%, except beside narrow peaks and in dips. Those at the Fermi level are averaged over about 0.1 eV, so beside a steep edge they take in its tail.", "The rest of the states lies in shells that aren't named, such as most elements' outer s, or in no orbital, as between the atoms. Most metals' empty p shells aren't projected on, so their neighbours' counts and shares take in part of that weight.", "The empty d shell of Sr is projected on for the shares, and not for the counts.", "The d shell of Sr is wide enough to take in part of the neighbours' states, so its weight at the Fermi level can be too high.", "These states are calculated without spin–orbit coupling, which would split In 5p."], "caution": "The crystal's structure or ground state is in some doubt; see the notes after the results.", "values": {"filled_shells": {"In 5s": {"electrons_per_atom": 1.3, "centre_eV": -4.96, "lower_mark_eV": -8.3, "upper_mark_eV": -1.3}, "In 5p": {"electrons_per_atom": 2.0, "centre_eV": -2.89, "lower_mark_eV": -7.1, "upper_mark_eV": -0.4}}, "states_at_the_fermi_level_per_eV_per_atom": 0.47, "mean_states_per_eV_per_atom_in_ranges_from_the_fermi_level": {"−1.5 to 0 eV": 0.49, "−0.3 to 0 eV": 0.5, "0 to 0.3 eV": 0.42, "0 to 1.5 eV": 0.44}, "shares_at_the_fermi_level_percent": {"In 5p": 64, "Sr 4d": 16, "In 5s": 16, "the rest": 3}, "states_at_the_fermi_level_per_eV_per_atom_of_its_element": {"Sr 4d": 0.46, "In 5s": 0.09, "In 5p": 0.36}}, "structure": {"cell": {"a": 5.195, "c": 7.129}, "sites": [["Sr", "1a", 0, 0, 0], ["In", "1b", 0, 0, 0.5], ["In", "4h", "1/3", "2/3", 0.2759]], "relaxed_in": "r²SCAN", "starting_structure": "a calculated one from the Alexandria database"}, "ground_state": {"method": "r²SCAN", "program": "our DFT code", "energy_above_hull_meV_per_atom": 42, "magnetic_order": "none"}, "notes_on_the_results": {"notes": ["Within 1.5 eV of the Fermi level the density of states, per eV and atom and averaged over about 0.1 eV, is highest (0.60) at +1.30 eV. Within 1.5 eV of the Fermi level it is lowest (0.32) at +0.45 eV.", "The remaining notes are on the crystal's structure and ground state.", "Learned potentials relaxed some other structures of this formula and put them higher, and DFT didn't calculate them, so one may still be lower."]}, "run_times": {"this_property": ["Our DFT code, r²SCAN single point with density of states, 2 runs (6 atoms, 320 k-points, 2,025-point k-mesh for the density of states): 30 s each on 4 vCPUs (AMD EPYC).", "Of these, the runs added for the analysis of the shells (methods run: r²SCAN) used 2.0 vCPU-minutes.", "Of these, the runs added for the analysis of the Fermi level (methods run: r²SCAN) used 2.0 vCPU-minutes.", "A calculation may also rest on runs that weren't added for it."]}}